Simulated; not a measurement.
{"formula": "Eu2Pb", "space_group": "Pnma", "property": "relaxed structure and formation energy", "method": {"name": "r²SCAN", "program": "our DFT code", "known_error": "On alloys and other crystals with few anions or none in our tests, it missed measured formation enthalpies by 0.05 eV per atom and volumes by 1.5% on average. Its competing phases and elements may have used one too. Put on one zero, their energies agreed within 0.13 meV per atom in nine of ten, but about one magnetic run in fifty ended in another state."}, "notes": ["A learned potential took the relaxation's first steps, and DFT finished it. No distortion of lower symmetry was looked for, except any that an order of spins or orbitals brings, so the crystal may be unstable against one.", "The hull is built from a list of measured and predicted phases of these elements, in the same method. Most of those were relaxed by a learned potential and then loosely by DFT, which in a few left the potential's cell as it was.", "Without spin–orbit coupling, which lowers free atoms of Tl, Pb, Bi and Po, the cohesive energy is too high.", "The states at the Fermi level are averaged over about 0.1 eV.", "A label such as Eu1 counts that element's sites, in the structure's order.", "The formation energy is relative to distorted bcc Eu (antiferromagnetic in r²SCAN) and fcc Pb.", "r²SCAN puts Eu's filled 4f levels too high, which narrows the gap of a compound of divalent Eu or closes it, and its volume can be 5% too small.", "r²SCAN can choose the wrong magnetic order in a metal."], "structure": {"cell": {"a": 7.462, "b": 5.519, "c": 9.945}, "sites": [["Eu", "4c", 0.0114, 0.25, 0.2151], ["Eu", "4c", 0.2033, 0.25, 0.5842], ["Pb", "4c", 0.2426, 0.25, 0.9112]], "relaxed_in": "r²SCAN", "before_relaxation": {"source": "a calculated one from the Open Quantum Materials Database", "space_group": "Pnma", "cell": {"a": 7.678, "b": 5.398, "c": 9.893}, "sites": [["Eu", "4c", 0.0169, 0.25, 0.1992], ["Eu", "4c", 0.1803, 0.25, 0.577], ["Pb", "4c", 0.2417, 0.25, 0.9013]]}}, "values": {"formation_energy_eV_per_atom": -0.686, "energy_above_hull_meV_per_atom": 0, "cohesive_energy_eV_per_atom": 3.08, "band_gap_eV": 0.0, "states_at_fermi_level_per_eV_per_atom": 0.12, "unenhanced_sommerfeld_coefficient_mJ_per_K2_per_mol_of_atoms": 0.28, "density_g_per_cm3": 8.29, "volume_Å3_per_atom": 34.13, "magnetic_order": "antiferromagnetic", "kind_of_order_is_decided_in_this_method": true, "net_moment_μB_per_formula_unit": 0.0, "formation_energy_with_spin_orbit_eV_per_atom": -0.703, "band_gap_with_spin_orbit_eV": 0.0, "states_at_fermi_level_with_spin_orbit_per_eV_per_atom": null, "dimensions_of_bonding": 3, "is_polar": false, "nearest_neighbours_Å": {"Eu–Pb": 3.26}, "neighbours": {"Eu1": "6 Pb at 3.48 to 4.22 Å and 8 Eu at 3.72 to 3.94 Å", "Eu2": "5 Pb (4 at 3.26 to 3.44 and 1 at 4.02 Å) and 6 Eu (2 at 3.72, 3 at 3.76 and 1 at 3.94 Å)", "Pb": "11 Eu at 3.26 to 4.22 Å"}, "lowest_mixture_of_other_formulas": [{"formula": "Eu5Pb3", "space_group": "I4/mcm", "share_of_atoms": 0.667, "formation_energy_eV_per_atom": -0.695}, {"formula": "Eu3Pb", "space_group": "P6_3/mmc", "share_of_atoms": 0.333, "formation_energy_eV_per_atom": -0.497, "structure_is_by_analogy": true}], "energy_above_that_mixture_meV_per_atom": -57}, "measured": ["Measured: volume 35.52 Å³/atom (diffraction)."], "notes_on_the_results": {"notes": ["The values with spin–orbit coupling rest on a further run, with no atom moved and the spins started along c. All the others leave it out. In our tests on six compounds, our DFT code and VASP differed by 0.01 eV per atom on average in the coupling's effect on the formation energy. The states vary steeply with energy near the Fermi level, so their average can be far from the density at that level itself.", "Learned potentials relaxed some other structures of this formula and put them higher, and DFT didn't calculate them. The nearest is in space group Fm-3m, and is estimated to lie about 105 meV per atom higher.", "The relaxed crystal is itself among the listed phases, and the Materials Project or the COD lists a sample in its space group.", "It has no gap, as the valence and conduction bands overlap, by at least 0.27 eV.", "With spin–orbit coupling it has no gap, as the valence and conduction bands overlap by at least 0.21 eV. Without it there is none, as they overlap by at least 0.27 eV. The two overlaps come from different k-points, so a change in them needn't all be the coupling's."]}, "run_times": {"relaxation_and_ground_state": ["Our DFT code, r²SCAN single point (12 atoms, 24 k-points, spin-polarised): 26 s on 4 vCPUs (AMD EPYC).", "Our DFT code, r²SCAN single point, 55 runs (spin-polarised): from 15 s (12 atoms, 120 k-points, light settings) to 56 s (12 atoms, 224 k-points) on 16 vCPUs (AMD EPYC), summing to 26 min.", "Our DFT code, r²SCAN relaxation, 2 runs (12 atoms, 96 k-points, spin-polarised): 34 s (6 steps) and 52 s (5 steps) on 16 vCPUs (AMD EPYC).", "Our DFT code, r²SCAN single point with band energies, 3 runs (12 atoms, 224 k-points, spin-polarised): from 57 s (bands at 21 k-points) to 1.9 min (bands at 135 k-points) on 16 vCPUs (AMD EPYC), summing to 4.0 min.", "Our DFT code, r²SCAN single point with density of states (12 atoms, 64 k-points, 512-point k-mesh for the density of states, spin-polarised): 63 s on 16 vCPUs (AMD EPYC).", "Our DFT code, r²SCAN+SOC single point with density of states (12 atoms, 64 k-points, 512-point k-mesh for the density of states): 32 min on 16 vCPUs (AMD EPYC).", "Our DFT code, r²SCAN+SOC single point with band energies (12 atoms, 64 k-points, bands at 14 k-points): 17 min on 16 vCPUs (AMD EPYC).", "Together these used 22 vCPU-hours."]}}